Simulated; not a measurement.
{"formula": "Sr2NiIr3Ga4", "space_group": "P-4m2", "property": "Bader charges", "method": {"name": "r²SCAN, with Bader's analysis of the density", "program": "our DFT code", "known_error": "In our tests on over 100 crystals, our DFT code's and VASP's mean charges of an element differed by 0.01 e in the median, and by about 0.3 e at most, in perchlorates, where our DFT code's match a calculation with all the electrons."}, "notes": ["Sites are numbered by element in the order of the structure's list, and are given only where an element's atoms differ by 0.05 e or more.", "A Bader charge is not an oxidation state: in a salt it's usually smaller, and in an alloy it also counts how the atoms share the space.", "Our own script averages the atoms' charges, and gives any maximum of the density on a bond between two like atoms of a non-metal or metalloid to those atoms.", "Electrons between the atoms, as in an electride, count as an atom's unless the density has a maximum there.", "The values leave out spin–orbit coupling."], "structure": {"cell": {"a": 4.255, "c": 10.319}, "sites": [["Sr", "2g", 0, 0.5, 0.2449], ["Ni", "1a", 0, 0, 0], ["Ir", "1b", 0.5, 0.5, 0], ["Ir", "2g", 0, 0.5, 0.6315], ["Ga", "1c", 0.5, 0.5, 0.5], ["Ga", "1d", 0, 0, 0.5], ["Ga", "2g", 0, 0.5, 0.8786]], "relaxed_in": "r²SCAN", "starting_structure": "a calculated one from the Alexandria database"}, "values": {"mean_charges_e": {"Sr": 1.4, "Ni": -0.26, "Ir": -1.35, "Ga": 0.38}, "charges_of_unlike_sites_e": {"Ir1": -1.19, "Ir2": -1.44, "Ga1": 0.52, "Ga2": 0.51, "Ga3": 0.24}, "mean_basin_volumes_Å3": {"Sr": 17.2, "Ni": 15.8, "Ir": 25.8, "Ga": 14.8}}, "ground_state": {"method": "r²SCAN", "program": "our DFT code", "energy_above_hull_meV_per_atom": 39, "magnetic_order": "none"}, "run_times": {"this_property": ["Our DFT code, r²SCAN single point with Bader charges (10 atoms, 486 k-points): 51 s on 4 vCPUs (AMD EPYC)."]}}